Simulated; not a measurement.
{"formula": "Cs2LiCu3F12", "space_group": "R-3m", "property": "band gap", "method": {"name": "HSE06, without phonons or spin–orbit coupling", "program": "dft", "known_error": "In our tests on 44 magnetic insulators of 3d metals, HSE06 missed the measured gap, mostly an edge of absorption, by 0.7 eV on average, and was usually too wide."}, "notes": ["Whether the gap is direct is judged in the zone of the magnetic cell, which is twice as large as the crystal's primitive cell and folds its bands.", "Excitations within a partly filled d shell can absorb light far below this gap.", "The remaining notes are on the crystal's structure and ground state.", "r²SCAN can choose the wrong magnetic order, or give one to a crystal that really has none."], "caution": "The crystal's structure or ground state is in some doubt; see the notes after the results.", "structure": {"cell": {"a": 7.146, "c": 17.593}, "sites": [["Cs", "6c", 0, 0, 0.3715], ["Li", "3a", 0, 0, 0], ["Cu", "9d", 0.5, 0, 0.5], ["F", "18h", 0.1288, 0.8712, 0.1858], ["F", "18h", 0.1361, 0.8639, 0.9359]], "relaxed_in": "r²SCAN", "starting_structure": "a calculated one from the Alexandria database"}, "values": {"band_gap_eV": 2.98, "gap_type": "indirect", "least_direct_gap_eV": 3.03}, "ground_state": {"method": "r²SCAN", "program": "dft", "energy_above_hull_meV_per_atom": 0, "band_gap_eV": 0.97, "magnetic_order": "antiferromagnetic"}, "notes_on_the_results": {"notes": ["The remaining notes are on the crystal's structure and ground state.", "In rougher runs, whose k-points may differ, another magnetic order lies only 0.8 meV per Cu above the one that is given, and has a gap in r²SCAN that is about 0.4 eV narrower.", "A non-collinear magnetic order, of which none was calculated, is likely to be lower.", "In its magnetic order, a distortion shifts atoms by up to 0.05 Å, which is averaged out in the structure that is given."]}, "run_times": {"this_property": ["HSE06 single point with band energies (36 atoms, 15 k-points, bands at 7 k-points, spin-polarised): 3.4 min on 32 vCPUs (Intel Xeon)."]}}